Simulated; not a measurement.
{"formula": "NiPdSi2", "space_group": "P2_1/m", "property": "vacancy", "of": {"defect": "Ni vacancy", "charge": 0}, "method": {"name": "r²SCAN supercell, relaxed in a fixed cell", "program": "dft", "known_error": "In 25 pure metals the vacancy's energy was 0.3 eV from the measured one on average and up to 1.1 eV off; no alloy or metallic compound was checked, and of magnetic compounds only two oxides, whose O vacancies were 0.3 and 0.9 eV too high."}, "notes": ["It is in a supercell of 64 atoms that repeats every 10.4 Å.", "In the compound the chemical potential of Ni is at most its element's, and wherever it is lower, the vacancy costs less by as much."], "caution": "The crystal's structure or ground state is in some doubt; see the notes after the results.", "values": {"formation_energy_with_its_atom_put_in_its_element_eV": 1.79, "the_same_with_no_atom_moved_eV": 2.11, "element_as": "ferromagnetic fcc Ni (space group Fm-3m)", "change_of_net_moment_muB": 0.0}, "structure": {"cell": {"a": 5.359, "b": 3.41, "c": 5.86, "beta": 90.45}, "sites": [["Ni", "2e", 0.0071, 0.25, 0.3098], ["Pd", "2e", 0.5031, 0.25, 0.1958], ["Si", "2e", 0.1587, 0.25, 0.9208], ["Si", "2e", 0.704, 0.25, 0.578]], "relaxed_in": "r²SCAN", "starting_structure": "an ordered model of a disordered alloy, made by putting other elements into a structure from the Materials Project or the Crystallography Open Database and relaxing it with the learned potential PET-OMat"}, "ground_state": {"method": "r²SCAN", "program": "dft", "energy_above_hull_meV_per_atom": 38, "magnetic_order": "none"}, "notes_on_the_results": {"notes": ["Relaxing moves the nearest atoms: 6 Si by 0.08 to 0.24 Å inwards.", "A learned potential (PET-OMat) gave DFT its first guess, and found no other low minimum by pushing the atoms around this vacancy.", "The remaining notes are on the crystal's structure and ground state.", "Another structure of this formula, one from the Materials Project in space group Pmc2_1, lies 9 meV per atom below the crystal."]}, "run_times": {"this_property": ["The learned potential PET-OMat, relaxations of a supercell with a vacancy (63 atoms, 1 defect position): 53 s on 16 vCPUs (AMD EPYC).", "r²SCAN relaxation in a fixed cell, 2 runs (3×3×3 k-mesh): 69 s (63 atoms, 5 steps) and 71 s (64 atoms, 4 steps) on 16 vCPUs (AMD EPYC).", "r²SCAN single point, 5 runs: from 14 s (8 atoms, 1,440 k-points) to 3.6 min (63 atoms, 180 k-points) on 16 vCPUs (AMD EPYC), summing to 7.9 min.", "r²SCAN single point (8 atoms, 216 k-points): 10 s on 4 vCPUs (AMD EPYC).", "Together these used 3.0 vCPU-hours.", "Its runs, timed or not, include those on the perfect crystal, but not any shared ones behind its element's energy."]}}